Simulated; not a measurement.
{"material": "amorphous Si₁O₁.₂₂N₀.₅₂ on GaN", "family": "amorphous insulators on GaN and silicon carbide", "design": {"channel": "GaN", "host": "Si", "guest": null, "share": 0.1, "nitrogen": 0.3}, "what": "one cell of amorphous Si₁O₁.₂₂N₀.₅₂", "formula": "N22O53Si43", "method": "Quenched from the melt with the learned potential PET-MAD, which also gave the vibrations, and relaxed with its cell in r²SCAN (our DFT code). The gap with vibrations is from one snapshot, so its difference from the gap at rest is noisy. A gap is at Γ. It passes over one filled level for every 20 anions, and up to as many empty ones that are spread over fewer than ten atoms. The optical permittivity is from r²SCAN in VASP.", "check_against_measurements": {"summary": "Barriers for holes were compared with 18 photoemission values from three groups, mostly of simple oxides on GaN. A change of insulator within one group's values was 0.63 eV off, against 1.03 eV for predicting no change, but among the metal oxides alone it was hardly better than predicting no change. Barriers for electrons failed the same check (1.6 eV off, no better than no change), and oxynitrides, the interface's own dipole and the other properties are unchecked.", "properties": {"barrier for holes": {"bar": "missed, with an error in a change of 0.63 eV, where 0.5 was allowed and predicting no change gives 1.03", "least_change_taken_as_resolved": "0.65 eV"}}, "failed": {"barrier for electrons": "an error in a change of 1.63 eV, against a bar of 0.50 and 1.60 for predicting no change"}}, "known_limit": "Against 12 measured cases on GaN and SiC, ten of this method's conduction edges were within about 0.8 eV, as often high as low. MgO's was about 3 eV too low, and that of an oxide of Al and Ti 1.5 eV too high. So a change in the barrier for electrons between insulators was no better than predicting none.", "caveats": ["By our own rule, a cell is partly crystallised if its cations' strongest Bragg peak is over half a perfect crystal's. Glassy ones have 0.15 to 0.4 of it, and some lie between.", "The hybrid's gaps of these glasses can miss those of real films by about 2 eV either way. Silica's is 9.9 eV against a measured 8.9 (Afanas'ev and Stesmans, 2000), and MgO's barriers on GaN are 2.3 eV for holes and 0.1 for electrons, against a measured 1.2 and 2.8 (Supardan and colleagues, 2019)."], "quench_ps": 13.8, "partly_crystallised": false, "density_g_cm3": 2.323, "optical_permittivity_zz": 2.569, "gap_ev": {"r2scan": 3.253, "hse06": 4.18, "dielectric_dependent_pbe0": 6.223, "dielectric_dependent_pbe0_with_vibrations": 5.86}, "cations": {"Si": {"anions_around": 3.907, "median_bond_angstrom": 1.642}}, "largest_force_left_ev_angstrom": 0.028, "structure_from_learned_potential": {"lattice_angstrom": [[11.93, 0.0, 0.0], [0.0, 11.93, 0.0], [0.0, 0.0, 11.93]], "sites_fractional": [["O", 0.0315, 0.5653, 0.3528], ["Si", 0.0109, 0.5272, 0.5131], ["O", 0.3951, 0.3182, 0.3859], ["O", 0.5611, 0.835, 0.1689], ["O", 0.5953, 0.1286, 0.881], ["N", 0.2729, 0.3214, 0.0971], ["Si", 0.2684, 0.3381, 0.4222], ["Si", 0.5449, 0.1133, 0.6285], ["Si", 0.2464, 0.9728, 0.1935], ["O", 0.2493, 0.4741, 0.4221], ["O", 0.8191, 0.6161, 0.3562], ["Si", 0.7876, 0.4324, 0.8328], ["Si", 0.6538, 0.5149, 0.6466], ["O", 0.6369, 0.1009, 0.0837], ["Si", 0.1969, 0.3935, 0.6527], ["Si", 0.2771, 0.1568, 0.6028], ["Si", 0.4911, 0.2672, 0.2999], ["Si", 0.0453, 0.5109, 0.221], ["Si", 0.8879, 0.0987, 0.2951], ["O", 0.2239, 0.0619, 0.5252], ["N", 0.4727, 0.738, 0.9908], ["O", 0.8234, 0.1465, 0.1837], ["Si", 0.5229, 0.4908, 0.1923], ["O", 0.3363, 0.8827, 0.138], ["Si", 0.8398, 0.9178, 0.6921], ["O", 0.2908, 0.8528, 0.4971], ["O", 0.2659, 0.6789, 0.355], ["Si", 0.9041, 0.7099, 0.1394], ["Si", 0.6466, 0.0937, 0.3889], ["O", 0.4161, 0.144, 0.6016], ["N", 0.8469, 0.0247, 0.987], ["O", 0.8332, 0.224, 0.5766], ["Si", 0.8395, 0.3579, 0.5739], ["O", 0.7136, 0.3217, 0.8534], ["Si", 0.8379, 0.8814, 0.9505], ["Si", 0.1248, 0.2017, 0.8092], ["N", 0.895, 0.9172, 0.8206], ["N", 0.5009, 0.9449, 0.9786], ["N", 0.3127, 0.5439, 0.0017], ["O", 0.9111, 0.7948, 0.0297], ["Si", 0.276, 0.5516, 0.3093], ["Si", 0.3522, 0.758, 0.4239], ["N", 0.6324, 0.7483, 0.3694], ["O", 0.0771, 0.2175, 0.1459], ["O", 0.7168, 0.4055, 0.5945], ["N", 0.6999, 0.8281, 0.966], ["N", 0.9694, 0.5792, 0.1104], ["N", 0.9658, 0.7607, 0.2632], ["O", 0.5469, 0.9982, 0.7003], ["Si", 0.4283, 0.495, 0.7461], ["Si", 0.8054, 0.0974, 0.5344], ["O", 0.5373, 0.5331, 0.0617], ["O", 0.273, 0.9968, 0.3237], ["O", 0.5384, 0.3578, 0.2071], ["O", 0.9792, 0.1876, 0.3407], ["O", 0.7247, 0.8527, 0.6898], ["N", 0.0966, 0.5007, 0.6295], ["O", 0.4403, 0.6729, 0.4855], ["Si", 0.6784, 0.2005, 0.8067], ["Si", 0.5366, 0.0843, 0.9928], ["O", 0.3061, 0.4583, 0.715], ["O", 0.5903, 0.9793, 0.3395], ["Si", 0.5901, 0.8719, 0.6778], ["N", 0.1831, 0.5164, 0.2042], ["O", 0.7939, 0.1305, 0.7927], ["Si", 0.0368, 0.8906, 0.2857], ["O", 0.2585, 0.0862, 0.119], ["O", 0.97, 0.6609, 0.5099], ["N", 0.6533, 0.6277, 0.5743], ["O", 0.0084, 0.1284, 0.8202], ["N", 0.2453, 0.2954, 0.56], ["N", 0.9303, 0.4192, 0.4969], ["O", 0.1755, 0.2827, 0.3397], ["O", 0.4266, 0.8278, 0.3334], ["O", 0.0594, 0.3937, 0.018], ["Si", 0.7054, 0.6518, 0.2912], ["Si", 0.0593, 0.2696, 0.2708], ["Si", 0.7649, 0.0588, 0.1008], ["Si", 0.4388, 0.5942, 0.984], ["N", 0.7902, 0.0825, 0.3954], ["O", 0.5526, 0.8344, 0.5561], ["Si", 0.2914, 0.4705, 0.1164], ["Si", 0.9417, 0.6728, 0.3744], ["O", 0.0233, 0.5339, 0.8601], ["Si", 0.0266, 0.4505, 0.7512], ["O", 0.5245, 0.4587, 0.6651], ["Si", 0.9762, 0.4975, 0.9873], ["O", 0.162, 0.2101, 0.9384], ["N", 0.3863, 0.5136, 0.2273], ["O", 0.621, 0.5498, 0.2665], ["Si", 0.6939, 0.8207, 0.1119], ["Si", 0.5746, 0.7082, 0.5], ["O", 0.7114, 0.5264, 0.7741], ["Si", 0.2094, 0.9522, 0.4403], ["O", 0.1278, 0.9088, 0.1817], ["N", 0.0846, 0.9011, 0.4138], ["O", 0.6071, 0.2151, 0.6924], ["O", 0.8916, 0.4052, 0.7354], ["O", 0.5432, 0.802, 0.7839], ["O", 0.2213, 0.1462, 0.7293], ["O", 0.943, 0.9844, 0.2538], ["Si", 0.3443, 0.1936, 0.1138], ["O", 0.6491, 0.0784, 0.537], ["O", 0.4305, 0.1651, 0.0112], ["O", 0.8479, 0.4629, 0.9502], ["Si", 0.5618, 0.8264, 0.9145], ["N", 0.5927, 0.2138, 0.3716], ["Si", 0.895, 0.0637, 0.8559], ["Si", 0.5553, 0.8534, 0.3139], ["N", 0.7575, 0.7072, 0.1663], ["O", 0.4691, 0.5677, 0.8467], ["O", 0.9959, 0.3874, 0.2449], ["Si", 0.4453, 0.8516, 0.0727], ["O", 0.7497, 0.9345, 0.1591], ["N", 0.8812, 0.0066, 0.6032], ["N", 0.1126, 0.3356, 0.7564], ["O", 0.4169, 0.1806, 0.2253], ["Si", 0.1417, 0.2869, 0.0481]]}, "structure_after_r2scan": {"lattice_angstrom": [[11.85, -0.042, 0.021], [-0.042, 11.772, -0.001], [0.021, -0.001, 12.115]], "sites_fractional": [["O", 0.0314, 0.5689, 0.3404], ["Si", 0.0156, 0.5289, 0.53], ["O", 0.3908, 0.3147, 0.3839], ["O", 0.5585, 0.8325, 0.1679], ["O", 0.5879, 0.1386, 0.8752], ["N", 0.2711, 0.3192, 0.0997], ["Si", 0.2646, 0.3362, 0.4238], ["Si", 0.5487, 0.1107, 0.628], ["Si", 0.2468, 0.9713, 0.1966], ["O", 0.2445, 0.4737, 0.4207], ["O", 0.8169, 0.6192, 0.3624], ["Si", 0.7935, 0.4386, 0.8318], ["Si", 0.6602, 0.5165, 0.6446], ["O", 0.6382, 0.1097, 0.0743], ["Si", 0.2028, 0.394, 0.6583], ["Si", 0.2783, 0.1559, 0.6057], ["Si", 0.4902, 0.2662, 0.3006], ["Si", 0.0433, 0.5114, 0.2173], ["Si", 0.883, 0.0975, 0.2908], ["O", 0.2233, 0.0628, 0.5263], ["N", 0.4709, 0.7385, 0.9898], ["O", 0.8189, 0.15, 0.1833], ["Si", 0.523, 0.4927, 0.1958], ["O", 0.3389, 0.8836, 0.1402], ["Si", 0.8382, 0.9132, 0.6933], ["O", 0.2854, 0.8522, 0.4946], ["O", 0.2588, 0.6786, 0.3536], ["Si", 0.9038, 0.7128, 0.1415], ["Si", 0.6423, 0.0923, 0.3858], ["O", 0.418, 0.139, 0.6045], ["N", 0.8473, 0.0273, 0.9856], ["O", 0.8303, 0.218, 0.5586], ["Si", 0.8381, 0.3516, 0.5497], ["O", 0.713, 0.3289, 0.8491], ["Si", 0.8378, 0.8816, 0.9509], ["Si", 0.1291, 0.2005, 0.8131], ["N", 0.8913, 0.9175, 0.8207], ["N", 0.502, 0.947, 0.9775], ["N", 0.3158, 0.5386, 0.0025], ["O", 0.9112, 0.7974, 0.0318], ["Si", 0.2717, 0.5502, 0.3078], ["Si", 0.3466, 0.7568, 0.4219], ["N", 0.6293, 0.7523, 0.3699], ["O", 0.0748, 0.2145, 0.1498], ["O", 0.7253, 0.4074, 0.5903], ["N", 0.7, 0.8252, 0.9671], ["N", 0.9696, 0.582, 0.1101], ["N", 0.9616, 0.7638, 0.2647], ["O", 0.5575, 0.9972, 0.7032], ["Si", 0.4371, 0.4931, 0.7513], ["Si", 0.8023, 0.0864, 0.5262], ["O", 0.5399, 0.536, 0.0677], ["O", 0.2716, 0.9982, 0.3251], ["O", 0.5365, 0.3579, 0.2085], ["O", 0.9704, 0.1894, 0.3413], ["O", 0.7259, 0.8404, 0.6889], ["N", 0.1013, 0.5033, 0.6407], ["O", 0.4355, 0.6722, 0.4826], ["Si", 0.6788, 0.2053, 0.8032], ["Si", 0.5358, 0.0896, 0.9877], ["O", 0.3145, 0.4587, 0.7167], ["O", 0.5785, 0.9829, 0.3323], ["Si", 0.5914, 0.8666, 0.6796], ["N", 0.1825, 0.5138, 0.2017], ["O", 0.7945, 0.1339, 0.7934], ["Si", 0.0344, 0.8926, 0.2854], ["O", 0.2566, 0.0849, 0.1219], ["O", 0.9786, 0.6602, 0.5067], ["N", 0.6503, 0.6275, 0.5694], ["O", 0.0102, 0.1277, 0.818], ["N", 0.2463, 0.296, 0.5623], ["N", 0.9425, 0.4179, 0.497], ["O", 0.1703, 0.2792, 0.3436], ["O", 0.4211, 0.8256, 0.3309], ["O", 0.0551, 0.3905, 0.0206], ["Si", 0.7052, 0.655, 0.2946], ["Si", 0.0552, 0.269, 0.2721], ["Si", 0.764, 0.0632, 0.0965], ["Si", 0.4419, 0.5919, 0.9868], ["N", 0.7857, 0.0697, 0.3894], ["O", 0.548, 0.8341, 0.5599], ["Si", 0.2921, 0.469, 0.1176], ["Si", 0.9445, 0.6704, 0.3725], ["O", 0.0335, 0.5385, 0.869], ["Si", 0.0342, 0.4519, 0.7633], ["O", 0.5336, 0.4554, 0.6718], ["Si", 0.9771, 0.5002, 0.9897], ["O", 0.1599, 0.206, 0.9425], ["N", 0.3851, 0.5157, 0.228], ["O", 0.6206, 0.5503, 0.2716], ["Si", 0.6926, 0.8201, 0.1112], ["Si", 0.5703, 0.7093, 0.4985], ["O", 0.7224, 0.5335, 0.7666], ["Si", 0.2055, 0.9545, 0.44], ["O", 0.1298, 0.903, 0.1852], ["N", 0.0782, 0.9075, 0.4125], ["O", 0.6143, 0.2152, 0.686], ["O", 0.9023, 0.4083, 0.7495], ["O", 0.5425, 0.7998, 0.7862], ["O", 0.2256, 0.1449, 0.732], ["O", 0.9453, 0.9884, 0.2443], ["Si", 0.3443, 0.1927, 0.1162], ["O", 0.6461, 0.0733, 0.5314], ["O", 0.4279, 0.167, 0.0121], ["O", 0.8468, 0.4726, 0.9506], ["Si", 0.562, 0.8261, 0.9146], ["N", 0.594, 0.217, 0.3724], ["Si", 0.8947, 0.0653, 0.8556], ["Si", 0.5499, 0.8531, 0.3102], ["N", 0.7567, 0.7085, 0.1698], ["O", 0.4782, 0.5615, 0.8536], ["O", 0.992, 0.3868, 0.2434], ["Si", 0.4452, 0.8529, 0.0708], ["O", 0.745, 0.9384, 0.1548], ["N", 0.8764, 0.0004, 0.6011], ["N", 0.1215, 0.3364, 0.7634], ["O", 0.4194, 0.1768, 0.2245], ["Si", 0.1388, 0.2835, 0.0512]]}, "run_times": ["r²SCAN and HSE06 on the channel's crystal in our DFT code (4 atoms): 11 s on 16 vCPUs (Intel Xeon).", "melt, quench and vibrations of the glass with PET-MAD, 6 runs (118 atoms): 2,823 to 2,901 s each on 4 vCPUs (AMD EPYC).", "r²SCAN relaxation of the glass in our DFT code, 6 runs (118 atoms): 81 to 374 s each on 16 vCPUs (AMD EPYC, Intel Xeon).", "levels of the glass in our DFT code, once with HSE06 and twice with dielectric-dependent PBE0, 6 runs (118 atoms): 159 to 203 s each on 16 vCPUs (AMD EPYC).", "melt and quench of the insulator on the channel with PET-MAD, 10 runs (302 atoms): 615 to 4,286 s each on 16 vCPUs (AMD EPYC, Intel Xeon).", "r²SCAN relaxation of the stack in our DFT code, 10 runs (392 atoms): 285 to 813 s each on 16 vCPUs (AMD EPYC, Intel Xeon)."]}